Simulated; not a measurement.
{"property": "capture of carriers at a defect's level", "host": "rutile GeO₂", "formula": "GeO2", "space_group": "P4_2/mnm", "defect": "N on a site of O", "symbol": "N_O", "level": "(0/-1)", "series": ["Capture at the levels of N_O in rutile GeO₂", "Capture at the (0/-1) level of N_O in rutile GeO₂, alone and with a neighbouring defect", "Capture at the (0/-1) level of defects on a site of O in rutile GeO₂", "Capture at the (0/-1) level of N on an anion's site, in several hosts"], "method": "Every value is calculated by DFT, and not measured, in our plane-wave PAW DFT code. Each is under its method's name: the screened hybrid HSE06; DD-r²SCAN, which is r²SCAN with a share of 1/ε∞ = 0.249 of unscreened exact exchange; the middle-range hybrid HISS; or plain r²SCAN, whose gap is too narrow. The cell has 144 sites, on r²SCAN's lattice, with one mean-value k-point and smooth cutoffs centred on 510 eV (HSE06 and HISS) and 540 eV (DD-r²SCAN and r²SCAN). Each charge's start came from a search of many sites, shapes and spins in r²SCAN and HSE06, on an earlier build. HSE06 relaxed those starts. To find two states that a downhill path joins, one charge's structure is then given the other charge and relaxed. Each method relaxed both states at those spins, and followed each along the line through the minima, with closed shells kept unpolarised. Lower electronic states were searched for at both minima's structures, and not at the other points. The points take a looser SCF tolerance than the default, which moved a test's energy by under 0.2 meV. Where the carrier leaves its orbital on the defect, the difference of the two curves is extended as a straight line. Levels have Kumagai and Oba's correction (Phys. Rev. B 89, 195205), and count from that method's own band edges. The ions beyond the cell are added, as a second vibration that a point charge displaces, to the relaxation energies, Huang–Rhys factors, light, barriers and cross-sections. Cross-sections follow Alkauskas, Yan and Van de Walle (Phys. Rev. B 90, 075202), on each method's anharmonic curves. All take HSE06's electron–phonon coupling with the bands within 26 meV of the edge, uncorrected for the cell's charge, and a point charge's Sommerfeld factor at HSE06's harmonic mean mass. That analysis is by our own code. There is no spin–orbit coupling, dispersion term, vibrational entropy or narrowing of the gap by vibrations.", "lab_check": {"result": "This kind missed most of the marks that were set before it was compared with measurements. Only its levels passed. The figures are HSE06's, mostly for Si, Ge and GaN, and no gate oxide or silicon nitride was checked.", "levels": "Passed in HSE06 and DD-r²SCAN, and missed in the other two. 55 of 57 were found, and missed by 0.13 eV on average (10% of the gap), and by up to 0.67. DD-r²SCAN's missed by 0.13, HISS's by 0.18 and r²SCAN's by 0.28. Differences within a host missed by 0.14 eV, which is 90% of their mean size, though those over 0.2 eV had the right sign in 93% of pairs. The only three in oxides (Ga₂O₃ and ZnO) were all about 0.4 eV too shallow (34 to 71% of their depth). HSE06's gaps of GaN and AlN are 8% too narrow, and the other hybrids' 5 to 16% too wide. Oxides' gaps may be further off.", "relaxation_energies": "Missed. 20 were too large by 0.17 eV on average (53% of the measured mean), as an offset and not a factor, and the other hybrids' were larger still. In GaN about 0.07 eV of that comes from how the measured ones are defined. Changes within a host were good to 28%, and those over 0.1 eV had the right sign in 96% of pairs. Ten phonon energies were 37% too low, largely as they leave out the ions beyond the cell.", "light": "Missed. All 16 energies were too low, by 0.45 eV on average (17%; DD-r²SCAN's missed by 12% and HISS's by 11%) and by up to 1.3 in ZnO, though changes over 0.2 eV within a host all had the right sign. Ten widths in GaN were within 11% on average, but their order was unreliable.", "cross_sections": "Missed badly. 30 of 44 got a value. The 16 that release under three times their relaxation energy were off by a median factor of 10, and by up to 10⁵. The other 14 were off by a median factor of about 6,000, and by up to 10¹⁰ or more, nearly all too low, as were all 7 at attractive centres.", "barriers": "Missed. The cross-sections' own had a value for only 11, which missed by 0.02 eV on average, or as much as their size. Of the 16 classical barriers on the curves, 8 were under 0.1 eV, and the rest were 0.12 to 2.3 eV. So a high barrier or a small cross-section here doesn't show that the real capture is slow."}, "known_error": "A random sample, of 69 levels of 25 defects, was repeated in HSE06 in a cell about twice as large, at one k-point. In gaps over 2 eV the levels moved by 0.3% of the gap on average, the relaxation energies by 1.5% of their mean and the barriers by 5% of theirs. In narrower gaps those were 1.3%, 7% and 27%, the last mostly in a few cases. Cross-sections typically moved under twofold, but at worst by over 10⁵ (in Ge). By the later, fuller set of those repeats, about one in nine distances between the minima, and one in seven Huang–Rhys factors, moved by 10% or more. Searching 26 crossings in all coordinates changed their barriers by about 20% of their mean, and lowered 5 by over 0.1 eV. In a small cell, VASP's HSE06 repeated 172 sums of the two relaxation energies to 0.3% of their mean in the wider gaps, and to 0.5% in the narrower. In one more it ended in another electronic state, and was 55% higher. A barrier that rests on an extended curve is rough. Searching 61 defects again, with three times the random moves, found a lower state at 7 of their 183 stable charges (4%).", "definitions": "Q is the mass-weighted distance along the straight line from the higher charge's minimum (x = 0) to the lower's (x = 1). A charge's relaxation energy is its energy at the other's structure above its own minimum. Its phonon energy is from the cell's curvature along Q about that minimum, and its Huang–Rhys factor counts the phonons in its relaxation. A barrier on the curves is the least classical energy at which the two states meet, with the carrier at its band's edge. Tunnelling or a crossing off the line can make a real activation energy far lower, and a repulsive centre's field adds to it. Marcus's is (released − λ)²/4λ, for the mean relaxation energy λ, where the two are within twofold. A capture is inverted if it releases more than the final charge's relaxation energy. Light's energies are vertical ones, between the level and that band's edge. They're given where they lie in the gap and both charges keep the carrier on the defect, and don't show that it glows. A width is at half height, for a Gaussian. It takes one vibration along the line for all those in the cell, and so is narrower than they would give wherever soft and stiff ones both take part. A cross-section is for direct capture by many phonons alone, into one final structure, and is the coefficient over √(3kT/m), with the density-of-states mass. It leaves out capture through excited or hydrogen-like states, other vibrations, Auger capture and light, so a real one can be far larger. The carrier is taken to be in its band, though many oxides trap holes by themselves. A host's atom between the sites, with an empty site beside it, has sometimes just swung aside by about 1 Å, with its bonds whole. A small v is a vacancy.", "band_gap_eV": {"HSE06": 3.77, "DD-r²SCAN": 5.0, "HISS": 5.04, "r²SCAN": 2.5}, "level_above_valence_band_eV": {"HSE06": 2.23, "DD-r²SCAN": 2.99, "HISS": 2.96, "r²SCAN": 1.39}, "distance_between_the_minima_u½Å": {"HSE06": 1.73, "DD-r²SCAN": 1.77, "HISS": 1.79, "r²SCAN": 1.66}, "longest_move_of_an_atom_Å": {"HSE06": 0.13, "DD-r²SCAN": 0.14, "HISS": 0.14, "r²SCAN": 0.13}, "part_of_each_relaxation_energy_from_ions_beyond_the_cell_eV": 0.32, "states": [{"charge": 0, "net_spin_μB": 1, "structure_in_HSE06": "One N lies on a 3-fold site of O, with 3 Ge at 1.91 to 1.93 Å and 1 O at 2.46 Å.", "relaxation_energy_eV": {"HSE06": 1.18, "DD-r²SCAN": 1.25, "HISS": 1.29, "r²SCAN": 1.06}, "phonon_energy_meV": {"HSE06": 48, "DD-r²SCAN": 49, "HISS": 49, "r²SCAN": 48}, "Huang_Rhys_factor": {"HSE06": 21.0, "DD-r²SCAN": 22.0, "HISS": 23.0, "r²SCAN": 19.0}}, {"charge": -1, "net_spin_μB": 0, "structure_in_HSE06": "One N lies on a 3-fold site of O, with 3 Ge at 1.82 Å.", "relaxation_energy_eV": {"HSE06": 1.19, "DD-r²SCAN": 1.24, "HISS": 1.29, "r²SCAN": 1.09}, "phonon_energy_meV": {"HSE06": 51, "DD-r²SCAN": 52, "HISS": 52, "r²SCAN": 51}, "Huang_Rhys_factor": {"HSE06": 20.0, "DD-r²SCAN": 21.0, "HISS": 22.0, "r²SCAN": 19.0}}], "electron_capture": {"reaction": "N_O(0) + e⁻ → N_O(-1)", "centre": "neutral", "energy_released_eV": {"HSE06": 1.54, "DD-r²SCAN": 2.01, "HISS": 2.08, "r²SCAN": 1.11}, "barrier_on_the_curves_eV": {"HSE06": 0.03, "r²SCAN": 0.0}, "Marcus's_barrier_eV": {"HSE06": 0.03, "DD-r²SCAN": 0.12, "HISS": 0.12, "r²SCAN": 0.0}, "emitted_light_eV": {"HSE06": 0.36, "DD-r²SCAN": 0.76, "HISS": 0.79}, "absorbed_light_that_frees_the_carrier_eV": {"HSE06": 2.72, "DD-r²SCAN": 3.25, "HISS": 3.37, "r²SCAN": 2.17}, "doubts_on_the_cross_section": "The coupling along the line is very weak, as it is where symmetry forbids it, so other vibrations, or a band just past the edge, may carry the capture. With the coupling at N_O(0) instead, HSE06 gives 1.9e-20 cm².", "direct_multiphonon_cross_section_at_300_K_cm²": {"HSE06": 6.7e-18, "DD-r²SCAN": 9.1e-19, "HISS": 8.3e-19, "r²SCAN": 1.1e-17}, "its_range_among_the_hybrids_in_decades": 0.9, "in_HSE06": {"coupling_eV_per_u½Å": 0.0022, "coupling_taken_at": "N_O(-1)", "Sommerfeld_factor_at_300_K": 1.0, "coefficient_at_300_K_cm³_per_s": 1.5e-10, "cross_section_cm²": {"150 K": 8.7e-18, "450 K": 5.9e-18}, "its_activation_energy_near_300_K_eV": -0.01}}, "hole_capture": {"reaction": "N_O(-1) + h⁺ → N_O(0)", "centre": "attractive", "energy_released_eV": {"HSE06": 2.23, "DD-r²SCAN": 2.99, "HISS": 2.96, "r²SCAN": 1.39}, "barrier_rests_on_an_extended_curve_in": "HSE06 and r²SCAN", "barrier_on_the_curves_eV": {"r²SCAN": 0.03}, "Marcus's_barrier_eV": {"HSE06": 0.23, "DD-r²SCAN": 0.61, "HISS": 0.54, "r²SCAN": 0.02}, "emitted_light_eV": {"HSE06": 1.05, "DD-r²SCAN": 1.75, "HISS": 1.67, "r²SCAN": 0.33}, "its_width_at_0_K_eV": {"HSE06": 0.63, "DD-r²SCAN": 0.65, "HISS": 0.66}, "absorbed_light_that_frees_the_carrier_eV": {"HSE06": 3.42, "DD-r²SCAN": 4.24, "HISS": 4.25, "r²SCAN": 2.48}, "doubts_on_the_cross_section": "An attractive centre often captures much faster through its hydrogen-like states. A value over 3.3e-14 cm² passes what s-wave scattering allows at 300 K, so it only shows that the capture is very fast.", "direct_multiphonon_cross_section_at_300_K_cm²": {"HSE06": 1.2e-15, "DD-r²SCAN": 9.7e-19, "HISS": 3.7e-18, "r²SCAN": 1e-13}, "its_range_among_the_hybrids_in_decades": 3.1, "in_HSE06": {"coupling_eV_per_u½Å": 0.051, "coupling_taken_at": "N_O(0)", "Sommerfeld_factor_at_300_K": 14.0, "coefficient_at_300_K_cm³_per_s": 1.2e-08, "cross_section_cm²": {"150 K": 1.3e-15, "450 K": 1.7e-15}, "its_activation_energy_near_300_K_eV": 0.01}}, "agreement_between_methods": {"the_level_lies": {"in the gap's upper half": "HSE06, DD-r²SCAN, HISS and r²SCAN"}, "the_lower_barrier_on_the_curves_is": {"the electron's": "HSE06, DD-r²SCAN and HISS", "neither, within 0.05 eV or both too high": "r²SCAN"}, "the_electron's_capture_is": {"inverted": "HSE06, DD-r²SCAN, HISS and r²SCAN"}, "the_hole's_capture_is": {"inverted": "HSE06, DD-r²SCAN, HISS and r²SCAN"}, "range_of_λ_among_the_hybrids_as_percent_of_its_mean": 9}, "atoms_in_HSE06": {"orbital_that_takes_the_carrier": "By Löwdin's projections at x = 0.5 and one k-point, which can make like atoms differ, it has 80% on N1 (mostly p), and 1% on the half of the atoms that is furthest from the defect.", "bonds_and_near_distances_that_change_most_Å_from_0_to_-1": ["Ge3–O3 1.884 → 1.997", "Ge3–N1 1.932 → 1.820", "Ge2–N1 1.913 → 1.816", "Ge1–N1 1.912 → 1.816", "Ge2–O2 1.859 → 1.911", "Ge1–O1 1.859 → 1.911"], "columns": "atom | place at x = 0, in Å from the defect's middle | move to x = 1, in Å | moments at x = 0 and 1, in μB | Bader charges likewise", "nearest_atoms": ["N1 | 0.00 0.00 0.00 | -0.02 -0.02 0.00 | 0.78 0.00 | -1.14 -1.65", "Ge1 | -0.88 -0.88 -1.45 | 0.05 0.05 0.05 | 0.03 0.00 | 2.58 2.55", "Ge2 | -0.88 -0.88 1.45 | 0.05 0.05 -0.05 | 0.03 0.00 | 2.58 2.56", "Ge3 | 1.37 1.37 0.00 | -0.10 -0.10 0.00 | 0.03 0.00 | 2.59 2.56", "O1 | -1.72 -1.72 -2.88 | 0.01 0.01 0.02 | 0.00 0.00 | -1.32 -1.31", "O2 | -1.72 -1.72 2.88 | 0.01 0.01 -0.02 | 0.00 0.00 | -1.32 -1.32", "O3 | 2.70 2.70 0.00 | -0.01 -0.01 0.00 | 0.00 0.00 | -1.32 -1.31"]}, "curves_in_HSE06": {"columns": "x | Q in u½Å | the cell's energy in eV above its own minimum, of N_O(0) | of N_O(-1). Brackets mark a point that the curve leaves out, as one charge's electrons are changing their state there or before it, and a dash one that wasn't obtained.", "points": ["-1.81 | -3.12 | 2.600 | (5.620)", "-1.32 | -2.28 | 1.397 | (4.079)", "-0.86 | -1.48 | 0.596 | 2.762", "-0.41 | -0.70 | 0.137 | 1.658", "0.00 | 0.00 | 0.000 | 0.864", "0.25 | 0.43 | 0.052 | 0.495", "0.50 | 0.86 | 0.210 | 0.225", "0.75 | 1.29 | 0.477 | 0.057", "1.00 | 1.73 | 0.854 | 0.000", "1.39 | 2.40 | 1.671 | 0.149", "1.79 | 3.08 | (2.670) | 0.612", "2.17 | 3.75 | – | 1.414", "2.57 | 4.44 | – | 2.616"]}, "host_crystal": {"primitive_cell_Å": ["0.0000 0.0000 2.8701", "4.4116 0.0000 0.0000", "0.0000 4.4116 0.0000"], "supercell_matrix": [[3, 0, 2], [-3, 2, 0], [-3, 0, 2]], "nearest_image_Å": 12.3, "means_over_directions_in_r²SCAN": {"optical_permittivity": 4.02, "static_permittivity": 13.1, "mean_longitudinal_optical_phonon_meV": 91}, "masses_of_one_band_and_valley_in_HSE06": {"electron": {"density_of_states": 0.27, "harmonic_mean": 0.27}, "hole": {"density_of_states": 1.3, "harmonic_mean": 1.3}}}, "run_times": ["HSE06 relaxation and search for lower electronic states in our DFT code, 3 runs (144 atoms): 18 to 23 s each on one H100.", "HSE06 in our DFT code: both charges' relaxations, the points of both curves, and the searches for lower electronic states (144 atoms): 142 s on one H100.", "HSE06 relaxation of the perfect supercell, and band edges in the primitive cell, in our DFT code (144 atoms): 15 s on one H100.", "HSE06 electron–phonon couplings with the band edges in our DFT code (144 atoms): 106 s on one H100.", "DD-r²SCAN in our DFT code: both charges' relaxations, the points of both curves, and the searches for lower electronic states (144 atoms): 179 s on one H100.", "DD-r²SCAN relaxation of the perfect supercell, and band edges in the primitive cell, in our DFT code (144 atoms): 16 s on one H100.", "HISS in our DFT code: both charges' relaxations, the points of both curves, and the searches for lower electronic states (144 atoms): 173 s on one H100.", "HISS relaxation of the perfect supercell, and band edges in the primitive cell, in our DFT code (144 atoms): 26 s on one H100.", "r²SCAN in our DFT code: both charges' relaxations, the points of both curves, and the searches for lower electronic states (144 atoms): 610 s on 32 vCPUs (AMD EPYC 9755).", "r²SCAN relaxation of the perfect supercell, and band edges in the primitive cell, in our DFT code (144 atoms): 33 s on 32 vCPUs (Intel Xeon)."]}